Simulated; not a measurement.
{"formula": "PbC2O4", "space_group": "P-1", "property": "electric field gradients and quadrupole couplings", "method": {"name": "r²SCAN+rVV10", "program": "dft", "known_error": "In our tests on 74 crystals, 83 quadrupole couplings of various elements lay typically 10% from the measured ones, and within 25% four times in five, though small ones can be far off."}, "notes": ["The gradients are for atoms at rest. Vzz is the tensor's principal value of largest size. A coupling is the size of eQVzz/h, for the isotope's tabulated quadrupole moment Q (Stone, IAEA, INDC(NDS)-0833, 2021). A site's number counts its element's sites in the structure's order.", "Spin–orbit coupling is left out, which can move the gradients at and beside Pb. In our tests it moved some heavy elements' by next to nothing, and Bi's in Bi₂Se₃ by over half.", "We haven't compared a gradient at Pb with measurement, so the known error doesn't cover it.", "The remaining notes are on the crystal's structure and ground state.", "The gap in r²SCAN+rVV10 is typically 20 to 30% too narrow, by our tests."], "caution": "Some of these results are doubtful; see the notes after them.", "values": {"sites": {"Pb": {"Vzz_1e21_V_per_m2": -12.3, "asymmetry": 0.72}, "C1": {"Vzz_1e21_V_per_m2": 3.72, "asymmetry": 0.3}, "C2": {"Vzz_1e21_V_per_m2": 3.83, "asymmetry": 0.32}, "O1": {"Vzz_1e21_V_per_m2": -12.7, "asymmetry": 0.35, "Vzz_axis": "at 88° to its shortest bond (to C)", "isotope": "17O", "quadrupole_coupling_size_MHz": 7.89, "highest_NQR_line_MHz": 2.31}, "O2": {"Vzz_1e21_V_per_m2": -10.8, "asymmetry": 0.66, "Vzz_axis": "at 87° to its shortest bond (to C)", "isotope": "17O", "quadrupole_coupling_size_MHz": 6.67, "highest_NQR_line_MHz": 1.87}, "O3": {"Vzz_1e21_V_per_m2": -10.3, "asymmetry": 0.86, "Vzz_axis": "at 89° to its shortest bond (to C)", "isotope": "17O", "quadrupole_coupling_size_MHz": 6.37, "highest_NQR_line_MHz": 1.72}, "O4": {"Vzz_1e21_V_per_m2": -11.2, "asymmetry": 0.53, "Vzz_axis": "at 87° to its shortest bond (to C)", "isotope": "17O", "quadrupole_coupling_size_MHz": 6.92, "highest_NQR_line_MHz": 1.98}}}, "structure": {"cell": {"a": 5.426, "b": 5.559, "c": 6.874, "alpha": 70.61, "beta": 88.91, "gamma": 67.35}, "sites": [["Pb", "2i", 0.2301, 0.0882, 0.2426], ["C", "2i", 0.148, 0.4511, 0.5476], ["C", "2i", 0.375, 0.6238, 0.0041], ["O", "2i", 0.1975, 0.5886, 0.6403], ["O", "2i", 0.1831, 0.575, 0.0881], ["O", "2i", 0.3188, 0.2361, 0.5219], ["O", "2i", 0.3746, 0.8621, 0.925]], "relaxed_in": "r²SCAN+rVV10", "starting_structure": "a calculated one from the Materials Project"}, "ground_state": {"method": "r²SCAN+rVV10", "program": "dft", "energy_above_hull_meV_per_atom": 70, "magnetic_order": "none"}, "notes_on_the_results": {"notes": ["By Löwdin's projections, O1's p orbital along the axis of Vzz holds 1.80 electrons, and the two across it 1.50 each on average; O2's p orbital along the axis of Vzz holds 1.77 electrons, and the two across it 1.51 each on average; O4's p orbital along the axis of Vzz holds 1.77 electrons, and the two across it 1.50 each on average. These counts move charge from anions to cations, so they compare only between sites with like neighbours, and to about 0.03 electron. In our tests such counts followed large changes of a gradient, but not always those of about 10%.", "Where the asymmetry is near 1, Vzz's sign and axis say little."]}, "run_times": {"this_property": ["r²SCAN+rVV10 single point with electric field gradients (14 atoms, 245 k-points): 10 s on 16 vCPUs (AMD EPYC).", "r²SCAN+rVV10 single point (14 atoms, 245 k-points): 15 s on 16 vCPUs (AMD EPYC).", "Together these used 6.7 vCPU-minutes."]}}